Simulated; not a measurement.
{"formula": "MgHf2Co3", "space_group": "P4/mmm", "property": "relaxed structure and formation energy", "method": {"name": "r²SCAN", "program": "dft", "known_error": "On magnetic metals in our tests, it missed measured formation enthalpies by 0.08 eV per atom and volumes by 2% on average. Its competing phases and elements may have used any of our builds. Put on one zero, their energies agreed within 0.13 meV per atom in nine of ten, but about one magnetic run in fifty ended in another state."}, "notes": ["A learned potential took the relaxation's first steps, and DFT finished it. No distortion of lower symmetry was looked for, except any that an order of spins or orbitals brings, so the crystal may be unstable against one.", "The values with spin–orbit coupling rest on a further run, with no atom moved and the spins started along c. All the others leave it out.", "The hull is built from a list of measured and predicted phases of these elements, in the same method. Most of those were relaxed by a learned potential and then loosely by DFT, which in a few left the potential's cell as it was.", "In our tests the cohesive energies of 22 transition metals missed by 0.4 eV per atom on average, and a compound carries its elements' errors in proportion.", "The states at the Fermi level are averaged over about 0.1 eV.", "A label such as Co1 counts that element's sites, in the structure's order.", "Our list of phases has no other structure of this formula, so none was compared.", "r²SCAN puts the magnetic metals Cr, Fe and Co too low in energy beside many of their compounds, so one that has been made can seem unstable, most of all where that element is among its competing phases. In our tests, the formation energies of CoSb, Co₂P, Zr₂Co, HfCo₂, FeGe, FeSi and Cr₃Si lay about 0.1 to 0.2 eV per atom above measured ones, but those of Pt's alloys with Cr or Fe (CrPt₃, FePt, FePt₃ and Fe₃Pt) lay about as far below.", "r²SCAN can give a metal moments that are too large, or that the real one lacks, and can choose the wrong order."], "values": {"formation_energy_eV_per_atom": -0.234, "energy_above_hull_meV_per_atom": 52, "cohesive_energy_eV_per_atom": 5.0, "band_gap_eV": 0.0, "states_at_fermi_level_per_eV_per_atom": 0.5, "unenhanced_sommerfeld_coefficient_mJ_per_K2_per_mol_of_atoms": 1.17, "density_g_per_cm3": 10.03, "volume_Å3_per_atom": 15.4, "magnetic_order": "antiferromagnetic", "kind_of_order_is_decided_in_this_method": true, "net_moment_μB_per_formula_unit": 0.0, "formation_energy_with_spin_orbit_eV_per_atom": -0.242, "band_gap_with_spin_orbit_eV": 0.0, "states_at_fermi_level_with_spin_orbit_per_eV_per_atom": 0.51, "dimensions_of_bonding": 3, "is_polar": false, "nearest_neighbours_Å": {"Hf–Co": 2.64, "Mg–Co": 2.75}, "neighbours": {"Mg": "8 Co at 2.75 Å, 2 Hf at 3.03 Å and 4 Mg at 3.15 Å", "Hf": "8 Co (4 at 2.64 and 4 at 2.75 Å), 1 Mg at 3.03 Å and 5 Hf (4 at 3.15 and 1 at 3.23 Å)", "Co1": "8 Hf at 2.75 Å and 6 Co (2 at 3.03 and 4 at 3.15 Å)", "Co2": "4 Hf at 2.64 Å, 4 Mg at 2.75 Å and 6 Co (1 at 3.03, 4 at 3.15 and 1 at 3.23 Å)"}, "lowest_mixture_of_other_formulas": [{"formula": "HfCo", "space_group": "Pm-3m", "share_of_atoms": 0.549, "formation_energy_eV_per_atom": -0.412, "structure_is_from": "the Materials Project"}, {"formula": "Hf6Co23", "space_group": "Fm-3m", "share_of_atoms": 0.284, "formation_energy_eV_per_atom": -0.211, "structure_is_from": "the Materials Project"}, {"formula": "Mg", "share_of_atoms": 0.167}], "energy_above_that_mixture_meV_per_atom": 52}, "structure": {"cell": {"a": 3.154, "c": 9.293}, "sites": [["Mg", "1a", 0, 0, 0], ["Hf", "2g", 0, 0, 0.3265], ["Co", "1d", 0.5, 0.5, 0.5], ["Co", "2h", 0.5, 0.5, 0.1739]], "relaxed_in": "r²SCAN", "before_relaxation": {"source": "a calculated one from the Alexandria database", "space_group": "P4/mmm", "cell": {"a": 3.154, "c": 9.121}, "sites": [["Mg", "1a", 0, 0, 0], ["Hf", "2g", 0, 0, 0.3269], ["Co", "1d", 0.5, 0.5, 0.5], ["Co", "2h", 0.5, 0.5, 0.1771]]}}, "notes_on_the_results": {"notes": ["The formation energy is relative to hcp Mg, hcp Hf and ferromagnetic fcc Co (lower in r²SCAN than its usual form)."]}, "run_times": {"relaxation_and_ground_state": ["The learned potential PET-OMat, first guess at the structure, which DFT may not use (6 atoms): 7 s on 4 vCPUs (AMD EPYC).", "r²SCAN single point, 15 runs: from 9 s (6 atoms, 100 k-points, spin-polarised) to 42 s (6 atoms, 968 k-points, spin-polarised) on 4 vCPUs (AMD EPYC), summing to 5.3 min.", "r²SCAN single point, 5 runs (12 atoms, spin-polarised): from 11 s (400 k-points, light settings) to 23 s (484 k-points) on 16 vCPUs (AMD EPYC), summing to 86 s.", "r²SCAN relaxation, 4 runs (spin-polarised): from 13 s (6 atoms, 432 k-points, 7 steps) to 32 s (12 atoms, 216 k-points, 6 steps) on 16 vCPUs (AMD EPYC), summing to 79 s.", "r²SCAN single point (12 atoms, 294 k-points, spin-polarised, light settings): 4.3 min on 4 vCPUs (AMD EPYC).", "r²SCAN single point with band energies (12 atoms, 484 k-points, bands at 151 k-points, spin-polarised): 38 s on 16 vCPUs (AMD EPYC).", "r²SCAN single point with density of states (12 atoms, 98 k-points, 784-point k-mesh for the density of states, spin-polarised): 17 s on 16 vCPUs (AMD EPYC).", "r²SCAN+SOC single point with density of states (12 atoms, 98 k-points, 784-point k-mesh for the density of states): 51 s on 16 vCPUs (AMD EPYC).", "Together these used 1.9 vCPU-hours."]}}